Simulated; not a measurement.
{"formula": "Pd2In3", "space_group": "P-3m1", "property": "relaxed structure and ground state", "method": {"name": "revPBE+D3", "program": "dft", "in_general": "The crystal is relaxed with density functional theory in a plane-wave PAW code, using revPBE+D3, with spin. That is revPBE, a GGA functional, with the D3(BJ) correction for dispersion forces. DFT starts from a learned potential's guess (PET-MAD or PET-OMat) where that lies near the starting structure, and from the starting structure too where the guess goes far. A few collinear magnetic orders are tried wherever a moment survives, and the relaxation keeps the starting symmetry unless such an order lowers it. All this is at 0 K, for perfectly ordered crystals, without zero-point energy, spin–orbit coupling or a Hubbard U."}, "structure": {"cell": {"a": 4.528, "c": 5.522}, "sites": [["Pd", "2d", "1/3", "2/3", 0.1503], ["In", "1a", 0, 0, 0], ["In", "2d", "1/3", "2/3", 0.6427]], "relaxed_in": "revPBE+D3", "starting_structure": "a calculated one from the Materials Project", "before_relaxation": {"space_group": "P-3m1", "cell": {"a": 4.561, "c": 5.564}, "sites": [["Pd", "2d", "1/3", "2/3", 0.15], ["In", "1a", 0, 0, 0], ["In", "2d", "1/3", "2/3", 0.6449]]}}, "values": {"volume_Å3_per_atom": 19.6, "density_g_per_cm3": 9.44, "formation_energy_eV_per_atom": -0.433, "band_gap_eV": 0.0, "magnetic_order": "none"}, "notes_on_the_results": {"notes": ["Relaxed Pd₂In₃: space group P-3m1, 5 atoms in the primitive cell, 19.60 Å³ per atom, 9.44 g/cm³", "Neighbours: Pd has 8 In at 2.72 to 2.85 Å and 3 Pd at 3.10 Å. In1 has 6 Pd at 2.74 Å and 6 In at 3.27 Å. In2 has 5 Pd (1 at 2.72, 1 at 2.80 and 3 at 2.85 Å) and 6 In (3 at 3.05 and 3 at 3.27 Å).", "Formation energy: −0.433 eV per atom, from fcc Pd (space group Fm-3m) and fcc In (space group Fm-3m, not its usual form).", "Magnetism: no moments. No lower state came from starting with parallel spins.", "Band gap (revPBE+D3): none, so it is a metal. The density of states at the Fermi level, averaged over about 0.1 eV, is 0.28 per eV per atom."]}, "run_times": {"this_calculation": ["revPBE+D3 single point, 5 runs (5 atoms): from 4 s (100 k-points, spin-polarised) to 6 s (972 k-points) on 4 vCPUs (AMD EPYC), summing to 25 s.", "revPBE+D3 relaxation, 2 runs (5 atoms): 7 s (448 k-points, 5 steps) and 9 s (972 k-points, 4 steps) on 4 vCPUs (AMD EPYC).", "revPBE+D3 single point with band energies (5 atoms, 525 k-points, bands at 231 k-points): 9 s on 4 vCPUs (AMD EPYC).", "s-dftd3, D3 dispersion energies at several volumes (5 atoms): 1 s on 4 vCPUs (Intel Xeon).", "Together these used 3.4 vCPU-minutes."]}}